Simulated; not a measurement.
{"series": "Ions by the loss of H from WHX, in the gas", "what_changes": "the ligand X", "about": "These values are gathered from the members' own records, and the series may have further members that aren't given here. A pair of members is compared in the methods that have both. The methods disagree on it if two put it in opposite orders, each by more than any stated margin, and it's otherwise too close to tell if one is within that margin. Signs are counted likewise. A percentage is null where the mean size is within the margin. Agreement between methods doesn't show that they're right.", "quantities": [{"quantity": "the threshold at 0 K of dissociative attachment, with the electron on what is lost, in eV", "methods_and_checks": ["A threshold is the least energy that an electron has to bring for the parts at rest, with no barrier or resonance calculated, and a negative one means that the step gives out energy. Single points in PySCF, in a triple-zeta basis with diffuse functions (quadruple zeta for CCSD(T)), on ωB97X-D3(BJ) structures, with a shared spin–orbit shift and, unless the value is vertical, zero-point energy. A member may never have been made. Each ion has the lowest form that any start reached. Other isomers weren't searched for, and may lie lower. Thresholds of attachment aren't checked against measurements."], "members": [{"member": "e⁻ + WCpH → WCp + H⁻ (X = Cp)", "note": "The sextet of WCp lies too close to its quartet to be sure of its spin. WCp keeps 1 imaginary mode, of up to 73i cm⁻¹, which pushing the atoms that way didn't remove.", "ωB97M-V": 2.86, "PBE0-D3(BJ)": 2.85, "r²SCAN-D4": 2.81, "B2GP-PLYP-D3(BJ)": 3.01, "CCSD(T)": 2.8}, {"member": "e⁻ + WH2 → WH + H⁻ (X = H)", "ωB97M-V": 2.15, "PBE0-D3(BJ)": 2.17, "r²SCAN-D4": 2.16, "B2GP-PLYP-D3(BJ)": 2.32, "CCSD(T)": 2.09}, {"member": "e⁻ + WHF → WF + H⁻ (X = F)", "ωB97M-V": 2.36, "PBE0-D3(BJ)": 2.41, "r²SCAN-D4": 2.37, "B2GP-PLYP-D3(BJ)": 2.56, "CCSD(T)": 2.34}, {"member": "e⁻ + WHCl → WCl + H⁻ (X = Cl)", "ωB97M-V": 2.27, "PBE0-D3(BJ)": 2.31, "r²SCAN-D4": 2.28, "B2GP-PLYP-D3(BJ)": 2.46, "CCSD(T)": 2.24}], "agreement": {"margin": 0.05, "all methods": {"on_each_member's_sign": {"agree": 4, "disagree": 0}, "on_each_pair's_order": {"agree": 6, "disagree": 0}}, "PBE0-D3(BJ) against ωB97M-V": {"on_each_member's_sign": {"agree": 4, "disagree": 0}, "on_each_pair's_order": {"agree": 6, "disagree": 0}, "mean_difference": 0.025, "mean_absolute_difference_as_percent_of_the_mean_size": 1.2, "mean_absolute_difference_in_changes_between_members_as_percent_of_their_mean_size": 9.0}, "r²SCAN-D4 against ωB97M-V": {"on_each_member's_sign": {"agree": 4, "disagree": 0}, "on_each_pair's_order": {"agree": 6, "disagree": 0}, "mean_difference": -0.005, "mean_absolute_difference_as_percent_of_the_mean_size": 0.8, "mean_absolute_difference_in_changes_between_members_as_percent_of_their_mean_size": 8.1}, "B2GP-PLYP-D3(BJ) against ωB97M-V": {"on_each_member's_sign": {"agree": 4, "disagree": 0}, "on_each_pair's_order": {"agree": 6, "disagree": 0}, "mean_difference": 0.177, "mean_absolute_difference_as_percent_of_the_mean_size": 7.4, "mean_absolute_difference_in_changes_between_members_as_percent_of_their_mean_size": 7.7}, "CCSD(T) against ωB97M-V": {"on_each_member's_sign": {"agree": 4, "disagree": 0}, "on_each_pair's_order": {"agree": 6, "disagree": 0}, "mean_difference": -0.0425, "mean_absolute_difference_as_percent_of_the_mean_size": 1.8, "mean_absolute_difference_in_changes_between_members_as_percent_of_their_mean_size": 6.8}}}, {"quantity": "the threshold at 0 K of dissociative ionisation, in eV", "methods_and_checks": ["A threshold is the least energy that an electron has to bring for the parts at rest, with no barrier or resonance calculated, and a negative one means that the step gives out energy. Single points in PySCF, in a triple-zeta basis with diffuse functions (quadruple zeta for CCSD(T)), on ωB97X-D3(BJ) structures, with a shared spin–orbit shift and, unless the value is vertical, zero-point energy. A member may never have been made. Each ion has the lowest form that any start reached. Other isomers weren't searched for, and may lie lower. The check that follows covers only the members that are marked as within it. On 16 measured thresholds of dissociative ionisation (of halomethanes, three hydrides and three carbonyls), ωB97M-V is off by a mean of 0.25 eV (2.1%), which passes the limit of 3% that was set beforehand, as do its trends."], "members": [{"member": "e⁻ + WCpH → WCp⁺ + H + 2 e⁻ (X = Cp)", "note": "The methods disagree on the spin of WCp⁺: the triplet is lower in B2GP-PLYP-D3(BJ), by up to 0.04 eV. The relaxed WCp⁺ is taken as the quintet in every method.", "ωB97M-V": 9.83, "PBE0-D3(BJ)": 9.66, "r²SCAN-D4": 9.7, "B2GP-PLYP-D3(BJ)": 9.82, "CCSD(T)": 9.84}, {"member": "e⁻ + WH2 → WH⁺ + H + 2 e⁻ (X = H)", "ωB97M-V": 10.83, "PBE0-D3(BJ)": 10.88, "r²SCAN-D4": 11.04, "B2GP-PLYP-D3(BJ)": 10.73, "CCSD(T)": 10.79}, {"member": "e⁻ + WHF → WF⁺ + H + 2 e⁻ (X = F)", "ωB97M-V": 11.1, "PBE0-D3(BJ)": 11.07, "r²SCAN-D4": 11.15, "B2GP-PLYP-D3(BJ)": 11.0, "CCSD(T)": 11.06}, {"member": "e⁻ + WHCl → WCl⁺ + H + 2 e⁻ (X = Cl)", "ωB97M-V": 10.94, "PBE0-D3(BJ)": 10.87, "r²SCAN-D4": 10.94, "B2GP-PLYP-D3(BJ)": 10.81, "CCSD(T)": 10.87}], "agreement": {"margin": 0.05, "all methods": {"on_each_member's_sign": {"agree": 4, "disagree": 0}, "on_each_pair's_order": {"agree": 5, "disagree": 1}}, "PBE0-D3(BJ) against ωB97M-V": {"on_each_member's_sign": {"agree": 4, "disagree": 0}, "on_each_pair's_order": {"agree": 5, "disagree": 0, "too_close_to_tell": 1}, "mean_difference": -0.055, "mean_absolute_difference_as_percent_of_the_mean_size": 0.7, "mean_absolute_difference_in_changes_between_members_as_percent_of_their_mean_size": 17.9}, "r²SCAN-D4 against ωB97M-V": {"on_each_member's_sign": {"agree": 4, "disagree": 0}, "on_each_pair's_order": {"agree": 5, "disagree": 1}, "mean_difference": 0.0325, "mean_absolute_difference_as_percent_of_the_mean_size": 0.9, "mean_absolute_difference_in_changes_between_members_as_percent_of_their_mean_size": 27.3}, "B2GP-PLYP-D3(BJ) against ωB97M-V": {"on_each_member's_sign": {"agree": 4, "disagree": 0}, "on_each_pair's_order": {"agree": 6, "disagree": 0}, "mean_difference": -0.085, "mean_absolute_difference_as_percent_of_the_mean_size": 0.8, "mean_absolute_difference_in_changes_between_members_as_percent_of_their_mean_size": 9.2}, "CCSD(T) against ωB97M-V": {"on_each_member's_sign": {"agree": 4, "disagree": 0}, "on_each_pair's_order": {"agree": 6, "disagree": 0}, "mean_difference": -0.035, "mean_absolute_difference_as_percent_of_the_mean_size": 0.4, "mean_absolute_difference_in_changes_between_members_as_percent_of_their_mean_size": 6.1}}}, {"quantity": "the threshold at 0 K of dissociative attachment, with the electron on what remains, in eV", "methods_and_checks": ["A threshold is the least energy that an electron has to bring for the parts at rest, with no barrier or resonance calculated, and a negative one means that the step gives out energy. Single points in PySCF, in a triple-zeta basis with diffuse functions (quadruple zeta for CCSD(T)), on ωB97X-D3(BJ) structures, with a shared spin–orbit shift and, unless the value is vertical, zero-point energy. A member may never have been made. Each ion has the lowest form that any start reached. Other isomers weren't searched for, and may lie lower. Thresholds of attachment aren't checked against measurements."], "members": [{"member": "e⁻ + WCpH → WCp⁻ + H (X = Cp)", "note": "The methods disagree on the spin of WCp⁻: the singlet is lower in B2GP-PLYP-D3(BJ), by up to 0.04 eV. The relaxed WCp⁻ is taken as the triplet in every method. The quintet of WCp⁻ lies too close to its triplet to be sure of its spin. Its own record has more doubts.", "ωB97M-V": 2.83, "PBE0-D3(BJ)": 2.75, "r²SCAN-D4": 2.69, "B2GP-PLYP-D3(BJ)": 2.81, "CCSD(T)": 2.51}, {"member": "e⁻ + WH2 → WH⁻ + H (X = H)", "note": "In the reference determinant of B2GP-PLYP-D3(BJ), WH⁻ is a mixture of spins (⟨S²⟩ is 6.48, against 6.00 for a pure quintet), which makes B2GP-PLYP-D3(BJ) less sure.", "ωB97M-V": 1.92, "PBE0-D3(BJ)": 2.01, "r²SCAN-D4": 2.09, "B2GP-PLYP-D3(BJ)": 1.99, "CCSD(T)": 1.8}, {"member": "e⁻ + WHF → WF⁻ + H (X = F)", "ωB97M-V": 1.77, "PBE0-D3(BJ)": 1.95, "r²SCAN-D4": 2.08, "B2GP-PLYP-D3(BJ)": 1.83, "CCSD(T)": 1.72}, {"member": "e⁻ + WHCl → WCl⁻ + H (X = Cl)", "ωB97M-V": 1.35, "PBE0-D3(BJ)": 1.54, "r²SCAN-D4": 1.67, "B2GP-PLYP-D3(BJ)": 1.42, "CCSD(T)": 1.29}], "agreement": {"margin": 0.05, "all methods": {"on_each_member's_sign": {"agree": 4, "disagree": 0}, "on_each_pair's_order": {"agree": 5, "disagree": 0, "too_close_to_tell": 1}}, "PBE0-D3(BJ) against ωB97M-V": {"on_each_member's_sign": {"agree": 4, "disagree": 0}, "on_each_pair's_order": {"agree": 6, "disagree": 0}, "mean_difference": 0.095, "mean_absolute_difference_as_percent_of_the_mean_size": 6.9, "mean_absolute_difference_in_changes_between_members_as_percent_of_their_mean_size": 19.6}, "r²SCAN-D4 against ωB97M-V": {"on_each_member's_sign": {"agree": 4, "disagree": 0}, "on_each_pair's_order": {"agree": 5, "disagree": 0, "too_close_to_tell": 1}, "mean_difference": 0.165, "mean_absolute_difference_as_percent_of_the_mean_size": 11.9, "mean_absolute_difference_in_changes_between_members_as_percent_of_their_mean_size": 33.1}, "B2GP-PLYP-D3(BJ) against ωB97M-V": {"on_each_member's_sign": {"agree": 4, "disagree": 0}, "on_each_pair's_order": {"agree": 6, "disagree": 0}, "mean_difference": 0.045, "mean_absolute_difference_as_percent_of_the_mean_size": 2.8, "mean_absolute_difference_in_changes_between_members_as_percent_of_their_mean_size": 6.1}, "CCSD(T) against ωB97M-V": {"on_each_member's_sign": {"agree": 4, "disagree": 0}, "on_each_pair's_order": {"agree": 6, "disagree": 0}, "mean_difference": -0.138, "mean_absolute_difference_as_percent_of_the_mean_size": 7.0, "mean_absolute_difference_in_changes_between_members_as_percent_of_their_mean_size": 19.0}}}]}